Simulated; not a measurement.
{"material": "amorphous Si₇₀Ge₂₀Sr₁₀ oxide", "family": "silicate glasses and oxynitrides", "design": {"base": "Si", "second": "Sr", "second_percent": 10, "third": "Ge", "third_percent": 20, "fourth": null, "fourth_percent": 0, "nitrogen": 0}, "nominal_atomic_percent": {"Ge": 6.9, "O": 65.52, "Si": 24.14, "Sr": 3.45}, "method": "One cell of this glass, which learned potentials quenched from the melt and DFT then relaxed. One cell's values scatter about the glass's. Springs kept the hot anions from pairing. So fast a quench leaves more disorder than a real glass has, and the composition may really crystallise or unmix. VASP then calculated the cells in r²SCAN+rVV10 at one k-point, without spin. A learned potential proposes how the ions follow a strain or a field, and directions in which it slides are pinned. That can leave one cell's modulus a fifth too high. The moduli are Voigt's averages, an upper bound. Neighbours are counted within 1.32 times the cation's usual distance to its three nearest anions, and their means are over the cations. The mean bond length averages each kind of bond's median. The formation energy is from the elements' crystals and molecules, with no correction. The electrons' responses are plain r²SCAN's. The spectrum is of independent electrons on a finer mesh, with the empty bands raised by HSE06's shift. Tauc's line is fitted where α is 30,000 to 200,000 per cm, and no gap is given where it ends well below the cells' lowest transitions. The index is at 633 nm, from ε∞ in a finite field, with that spectrum's dispersion.", "check_against_measurements": {"summary": "Against measurements on dense films and bulk glasses of oxides and oxynitrides, this method's mean error, and its root-mean-square error in a change, were: density 1% low and 5% (45 cases); Young's modulus 18% low and 21% (29 cases); index 1% high and 3% (34 cases); dielectric constant κ 3% low and 37% (76 cases); Tauc gap 13% low and 23% (31 cases, and 1 with no value). Over amorphous materials of all sorts, they were 1% high and 2% for 50 bond lengths, and 1% high and 13% for 53 coordination numbers. No formation energy or thermal conductivity was compared.", "properties": {"density": {"bar": "met", "least_change_taken_as_resolved": "12%"}, "Young's modulus": {"bar": "missed, with an error in a change of 21% (23% among films), against a bar of 11% and 64% for predicting no change", "least_change_taken_as_resolved": "26%"}, "refractive index": {"bar": "missed, with an error in a change of 4.1% among films, against a bar of 3.5% and 19% for predicting no change", "least_change_taken_as_resolved": "7%"}, "dielectric constant κ": {"bar": "missed, with an error in a change of 37% (45% among films), against a bar of 15% and 90% for predicting no change", "least_change_taken_as_resolved": "57%"}, "Tauc gap": {"bar": "missed, with an error in a change of 23%, against a bar of 9% and 39% for predicting no change", "least_change_taken_as_resolved": "26%"}, "mean bond length": {"bar": "missed, with an error in a change of 2.7% among films, against a bar of 2% and 22% for predicting no change", "least_change_taken_as_resolved": "4%"}, "mean coordination number": {"bar": "missed, with an error in a change of 13% (15% among films), against a bar of 10% and 69% for predicting no change", "least_change_taken_as_resolved": "17%"}}}, "atoms_in_the_cell": {"Ge": 7, "O": 66, "Si": 24, "Sr": 4}, "density_g_per_cm3": 2.834, "youngs_modulus_gpa": 66.961, "mean_coordination": 4.457, "mean_bond_length_angstrom": 1.851, "formation_energy_ev_per_atom": -2.767, "static_dielectric_constant": 5.067, "refractive_index": 1.535, "tauc_gap_ev": 5.73, "bulk_modulus_gpa": 40.281, "shear_modulus_gpa": 27.377, "electronic_dielectric_constant": 2.325, "hse06_gap_between_levels_at_gamma_ev": 4.728, "failures": [], "structure_from_the_learned_potential": {"cubic_cell_side_angstrom": 11.523, "positions_angstrom": {"Ge": [[9.286, 0.192, 4.182], [0.586, 5.599, 2.699], [2.66, 4.522, 0.505], [4.142, 7.238, 1.1], [3.709, 4.931, 6.405], [9.468, 7.02, 2.801], [5.411, 3.767, 11.076]], "O": [[1.546, 1.786, 6.354], [5.953, 7.309, 1.437], [6.032, 2.235, 10.56], [3.539, 5.93, 0.062], [9.583, 1.875, 4.394], [4.009, 3.371, 0.528], [4.243, 9.534, 8.906], [5.144, 5.567, 7.155], [1.429, 2.186, 8.903], [1.555, 4.421, 1.856], [6.448, 9.976, 1.844], [4.954, 9.899, 5.517], [6.639, 11.247, 10.427], [6.247, 0.941, 1.292], [7.282, 3.284, 4.434], [4.208, 0.434, 11.237], [1.6, 3.994, 10.738], [1.738, 9.105, 8.192], [8.338, 8.221, 2.155], [0.459, 4.09, 7.421], [10.893, 9.547, 1.358], [8.944, 6.19, 4.278], [0.664, 7.749, 10.314], [1.696, 1.38, 11.445], [2.201, 10.698, 10.162], [10.711, 10.966, 3.538], [10.913, 6.537, 1.787], [10.504, 8.275, 3.731], [3.936, 9.719, 3.127], [8.26, 1.945, 6.64], [8.485, 5.641, 1.858], [3.098, 3.644, 7.396], [2.677, 8.166, 1.476], [5.723, 7.285, 9.1], [6.149, 8.287, 3.8], [11.098, 4.705, 3.819], [1.578, 10.671, 5.653], [7.477, 5.524, 8.319], [8.289, 0.088, 2.699], [8.159, 11.342, 8.238], [10.926, 6.147, 6.048], [9.432, 4.072, 5.807], [6.196, 0.384, 6.513], [4.226, 4.869, 4.681], [10.153, 5.78, 8.531], [8.556, 11.035, 5.616], [0.976, 6.698, 7.909], [1.682, 6.57, 3.61], [11.0, 2.353, 10.698], [2.931, 11.521, 7.75], [4.048, 6.189, 2.681], [2.387, 10.849, 1.304], [8.964, 3.433, 0.337], [4.506, 8.362, 11.226], [3.74, 7.704, 4.78], [2.439, 5.952, 5.792], [3.78, 0.754, 5.407], [8.761, 1.209, 10.457], [9.119, 10.224, 10.541], [6.587, 4.54, 0.618], [1.271, 9.442, 3.227], [9.024, 3.554, 9.23], [3.131, 7.191, 9.229], [8.625, 5.731, 10.684], [5.914, 0.205, 3.869], [5.289, 4.69, 9.626]], "Si": [[11.418, 5.6, 7.503], [8.191, 4.865, 0.513], [8.165, 11.288, 9.856], [2.571, 9.551, 2.257], [2.665, 0.056, 11.419], [8.521, 2.816, 5.271], [6.666, 11.456, 2.477], [1.588, 7.677, 9.065], [5.879, 5.77, 8.573], [2.798, 10.256, 8.709], [4.421, 8.096, 9.66], [3.239, 6.212, 4.17], [6.728, 8.446, 2.265], [5.184, 11.503, 5.324], [1.087, 2.496, 10.432], [8.802, 5.156, 9.131], [9.421, 2.665, 10.5], [2.385, 0.356, 6.222], [1.623, 2.937, 7.474], [11.193, 9.507, 2.916], [4.707, 8.89, 4.302], [5.765, 0.793, 11.263], [7.784, 0.412, 6.783], [10.094, 5.258, 4.971]], "Sr": [[10.192, 0.154, 0.821], [1.26, 8.339, 5.677], [6.341, 5.117, 3.346], [10.119, 8.087, 11.146]]}}, "structure_relaxed_by_dft": {"cubic_cell_side_angstrom": 11.49, "positions_angstrom": {"Ge": [[9.263, 0.202, 4.183], [0.571, 5.571, 2.693], [2.635, 4.51, 0.484], [4.132, 7.213, 1.088], [3.698, 4.919, 6.394], [9.429, 6.985, 2.799], [5.382, 3.756, 11.025]], "O": [[1.527, 1.789, 6.307], [5.945, 7.286, 1.432], [6.003, 2.222, 10.49], [3.543, 5.903, 0.04], [9.573, 1.883, 4.42], [3.967, 3.338, 0.489], [4.247, 9.542, 8.875], [5.14, 5.575, 7.116], [1.419, 2.158, 8.867], [1.53, 4.39, 1.837], [6.445, 9.97, 1.822], [4.936, 9.892, 5.5], [6.615, 11.182, 10.419], [6.239, 0.976, 1.283], [7.252, 3.26, 4.475], [4.198, 0.42, 11.222], [1.561, 4.006, 10.676], [1.747, 9.084, 8.164], [8.325, 8.206, 2.14], [0.465, 4.081, 7.397], [10.88, 9.507, 1.359], [8.894, 6.176, 4.292], [0.714, 7.733, 10.317], [1.693, 1.4, 11.419], [2.183, 10.7, 10.115], [10.681, 10.924, 3.541], [10.871, 6.506, 1.767], [10.479, 8.226, 3.73], [3.932, 9.694, 3.099], [8.257, 1.93, 6.672], [8.449, 5.614, 1.872], [3.097, 3.622, 7.386], [2.659, 8.13, 1.46], [5.751, 7.299, 9.063], [6.148, 8.292, 3.787], [11.045, 4.689, 3.822], [1.565, 10.632, 5.62], [7.479, 5.524, 8.261], [8.285, 0.118, 2.684], [8.112, 11.27, 8.227], [10.898, 6.148, 6.043], [9.403, 4.073, 5.842], [6.16, 0.416, 6.505], [4.192, 4.838, 4.666], [10.143, 5.753, 8.535], [8.501, 11.0, 5.6], [0.986, 6.684, 7.903], [1.668, 6.541, 3.607], [10.956, 2.331, 10.656], [2.925, 0.016, 7.696], [4.03, 6.161, 2.662], [2.349, 10.817, 1.297], [8.931, 3.408, 0.35], [4.51, 8.352, 11.192], [3.738, 7.681, 4.759], [2.431, 5.952, 5.798], [3.757, 0.77, 5.353], [8.718, 1.182, 10.441], [9.12, 10.173, 10.525], [6.549, 4.506, 0.628], [1.274, 9.4, 3.235], [8.97, 3.528, 9.207], [3.164, 7.182, 9.174], [8.576, 5.701, 10.659], [5.912, 0.224, 3.854], [5.3, 4.7, 9.583]], "Si": [[11.396, 5.591, 7.493], [8.152, 4.839, 0.524], [8.141, 11.221, 9.846], [2.556, 9.515, 2.244], [2.65, 0.067, 11.39], [8.504, 2.811, 5.308], [6.665, 11.449, 2.459], [1.612, 7.661, 9.049], [5.885, 5.78, 8.528], [2.795, 10.25, 8.669], [4.441, 8.1, 9.622], [3.226, 6.193, 4.156], [6.717, 8.435, 2.246], [5.168, 0.005, 5.3], [1.07, 2.494, 10.39], [8.777, 5.134, 9.105], [9.373, 2.639, 10.476], [2.368, 0.363, 6.171], [1.618, 2.921, 7.445], [11.165, 9.464, 2.922], [4.697, 8.874, 4.287], [5.752, 0.791, 11.224], [7.749, 0.404, 6.784], [10.05, 5.251, 4.981]], "Sr": [[10.21, 0.142, 0.808], [1.234, 8.291, 5.674], [6.307, 5.067, 3.346], [10.111, 8.026, 11.13]]}}, "run_times": ["melt and quench on the learned potential PET-MAD-S 1.6, 6 runs (99 to 102 atoms): 6,241 to 8,383 s each on 4 vCPUs (AMD EPYC).", "r²SCAN+rVV10 relaxation in VASP, 6 runs (99 to 102 atoms): 537 to 3,781 s each on 16 vCPUs (AMD EPYC, Intel Xeon).", "r²SCAN response to a field in VASP, 4 runs (99 to 101 atoms): 1,097 to 1,694 s each on 16 vCPUs (AMD EPYC, Intel Xeon).", "r²SCAN+rVV10 force constants in VASP, 4 runs (99 to 101 atoms): 885 to 1,336 s each on 16 vCPUs (AMD EPYC).", "r²SCAN+rVV10 elastic constants in VASP, 6 runs (99 to 102 atoms): 1,447 to 4,036 s each on 16 vCPUs (AMD EPYC, Intel Xeon).", "HSE06 levels in VASP, 4 runs (99 to 101 atoms): 164 to 196 s each on 16 vCPUs (AMD EPYC, Intel Xeon).", "r²SCAN optical spectrum in VASP, 4 runs (99 to 101 atoms): 455 to 1,317 s each on 16 vCPUs (AMD EPYC, Intel Xeon).", "r²SCAN response to a field in VASP (again, by damped steps, as the Born charges had missed their sum rule) (101 atoms): 2,378 s on 16 vCPUs (Intel Xeon)."]}